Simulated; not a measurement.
{"material": "I4/mcm Mo₂B(101) on P4/mbm Hf₃Ge₂(100)", "family": "joints between two conductors", "design": {"substrate": "Hf3Ge2", "film": "Mo2B", "fit": 1}, "method": "One abrupt interface between two stoichiometric slabs in vacuum, at 0 K, with the film strained to the substrate. Indices are on the axes of each space group's standard setting. Each crystal was relaxed beforehand in r²SCAN+rVV10 in VASP. The learned potential PET-MAD ranked its faces and endings, and with D3 chose the arrangement, and but for magnetic metals and some other magnets set the film's thinning and inner displacements and each slab's far face, which DFT holds as they are. r²SCAN+rVV10 in our DFT code (PAW, 480 eV, dipole correction) relaxed up to 6 Å on each side of the interface, and the same atoms of each slab alone, for up to three pairs of endings. The values are those of the pair with the highest work of separation less the cost of its two cuts, which is the potential's less what the bare slabs gain in DFT.", "check_against_measurements": {"summary": "The works were compared with published values for 30 pairs. The 6 pairs of solid elements, whose values rest on estimated surface energies, were 0.27 J/m² off (root mean square), but the 24 of a metal on a carbide, nitride or boride, mostly measured as liquid drops and then raised by 28% (the median by which the solid metals' calculated surface energies exceed their liquids' measured surface tensions), were 1.3 J/m² too high on average, and their differences hardly beat predicting none (1.15 against 1.26 J/m²). The work functions of 41 faces, nearly all of elements, were 0.31 eV off, and 0.11 eV too low on average. Works between other compounds, and the distance, are unchecked. About a fifth of the library was added after this comparison: most of its magnets, ordered alloys and semimetals, every crystal of over 24 atoms, and those with Pr, Nd or a noble gas.", "properties": {"work of separation": {"bar": "missed, with an error in a change of 1.18 J/m², against a bar of 0.45 and 1.44 for predicting no change", "least_change_taken_as_resolved": "1.45 J/m²"}, "contact potential": {"bar": "missed, with an error in a change of 0.41 eV, against a bar of 0.30 and 0.82 for predicting no change", "least_change_taken_as_resolved": "0.45 eV"}}}, "warnings": ["Nothing tests how far the two crystals would react in time, or whether this interface could be grown. Other faces, endings or oxygen contents can give very different values."], "substrate": {"formula": "Hf3Ge2", "space_group": "P4/mbm", "lattice_lengths_A": [7.088, 7.088, 3.684], "face": "(100)", "cells_in_the_ending": 1, "outer_planes_before_relaxing": "Hf, HfGe at 1.1 Å, HfGe at 2.5 Å", "on_the_relaxed_bare_face": "each element's outermost atom lies at a depth of 0.0 Å for Hf and 0.7 Å for Ge", "bare_work_function_eV": 3.42}, "film": {"formula": "Mo2B", "space_group": "I4/mcm", "lattice_lengths_A": [5.533, 5.533, 4.753], "face": "(101)", "cells_in_the_ending": 1, "outer_planes_before_relaxing": "MoB, Mo at 0.6 Å, MoB at 1.9 Å, Mo at 2.4 Å", "on_the_relaxed_bare_face": "each element's outermost atom lies at a depth of 0.0 Å for Mo and 0.3 Å for B", "note": "The lattice lengths are the unstrained crystal's, and the bare levels the strained film's.", "bare_work_function_eV": 4.12}, "fit": "4 cells of Mo₂B(101) on 3 of Hf₃Ge₂(100), with [10-1] along [010], in 78.3 Å² and 144 atoms; the film is strained by −0.1% and −2.8% in the plane and +1.1% along its normal", "values": {"work_of_separation_J_per_m2": 4.33, "shortest_distance_across_A": 2.31, "contact_potential_eV": 0.7}, "standard_errors": {}, "definitions": {"work_of_separation_J_per_m2": "The energy to part the interface into two relaxed slabs, with the film still strained.", "shortest_distance_across_A": "The shortest distance between an atom of the substrate and one of the film.", "contact_potential_eV": "The film's work function less the substrate's, on the bare faces that join."}, "search": ["the learned potential PET-MAD, with D3's dispersion, relaxed 32 placings of 2 pairs of endings, and has a work of separation of 4.38 J/m² for this one", "Hf₃Ge₂ ends, before relaxing and in one cell of its face, in Hf, HfGe at 1.1 Å, HfGe at 2.5 Å", "Mo₂B ends, before relaxing and in one cell of its face, in MoB, Mo at 0.6 Å, MoB at 1.9 Å, Mo at 2.4 Å"], "other_endings": ["in the same DFT with Hf₃Ge₂ ending in HfGe, HfGe at 1.6 Å, Hf at 2.6 Å, which ranks 0.72 J/m² behind: contact potential −0.01 eV and work of separation 3.60 J/m², with a bare work function of 4.14 eV for Hf₃Ge₂ and B–Ge nearest across (its joined cell's furthest atom, of Ge, moved 2.43 Å; less sure, for a rearranged joined cell)"], "bonding": "shortest distance across 2.31 Å (B–Hf, the film's atom first); contacts within 1.17 times their covalent radii and 0.7 Å of both atoms' shortest: B–Hf 5.1 per nm² at 2.31–2.82 Å, Mo–Ge 8.9 per nm² at 2.59–3.06 Å, Mo–Hf 17.9 per nm² at 2.67–3.21 Å", "structure": {"cell_A": [[0.0, 7.088, 0.0], [-11.052, 0.0, 0.0], [0.0, 0.0, 40.32]], "symbols": "Ge Hf Hf Ge Hf Ge Hf Hf Ge Hf Ge Hf Hf Ge Hf Ge Hf Hf Ge Hf Ge Hf Hf Ge Hf Ge Hf Hf Ge Hf Ge Hf Hf Ge Hf Ge Hf Hf Ge Hf Ge Hf Hf Ge Hf Ge Hf Hf Ge Hf Ge Hf Hf Ge Hf Ge Hf Hf Ge Hf Mo B Mo Mo B Mo Mo B Mo Mo B Mo Mo B Mo Mo B Mo Mo B Mo Mo B Mo Mo B Mo Mo B Mo Mo B Mo Mo B Mo Mo B Mo Mo B Mo Mo B Mo Mo B Mo Mo B Mo Mo B Mo Mo B Mo Mo B Mo Mo B Mo Mo B Mo Mo B Mo Mo B Mo Mo B Mo Mo B Mo Mo B Mo Mo B Mo", "substrate_atoms": 60, "positions_from_the_learned_potential_A": [[-7.37, 2.69, 7.25], [-5.53, 4.57, 7.68], [-5.53, 1.26, 8.65], [-7.37, 6.18, 8.84], [-7.37, 3.55, 9.9], [-7.37, 0.92, 10.77], [-5.53, 5.89, 11.02], [-5.53, 2.34, 12.19], [-7.37, 4.47, 12.47], [-7.37, 0.0, 13.4], [-7.37, 2.62, 14.32], [-5.53, 4.75, 14.6], [-5.54, 1.21, 15.71], [-7.41, 6.16, 15.99], [-7.46, 3.54, 16.95], [-7.43, 0.9, 17.84], [-5.53, 5.85, 17.94], [-5.51, 2.38, 19.01], [-7.27, 4.39, 19.62], [-6.96, 7.02, 20.42], [-3.68, 2.69, 7.25], [-1.84, 4.57, 7.68], [-1.84, 1.26, 8.65], [-3.68, 6.18, 8.84], [-3.68, 3.55, 9.9], [-3.68, 0.92, 10.77], [-1.84, 5.89, 11.02], [-1.84, 2.34, 12.19], [-3.68, 4.47, 12.47], [-3.68, 0.0, 13.4], [-3.68, 2.62, 14.32], [-1.84, 4.75, 14.6], [-1.79, 1.18, 15.69], [-3.66, 6.18, 15.96], [-3.62, 3.58, 16.93], [-3.55, 0.98, 17.71], [-1.87, 5.79, 18.12], [-1.94, 2.53, 19.64], [-3.86, 4.46, 19.61], [-3.92, 0.07, 20.12], [-11.05, 2.69, 7.25], [-9.21, 4.57, 7.68], [-9.21, 1.26, 8.65], [-0.0, 6.18, 8.84], [-11.05, 3.55, 9.9], [-11.05, 0.92, 10.77], [-9.21, 5.89, 11.02], [-9.21, 2.34, 12.19], [0.0, 4.47, 12.47], [0.0, 0.0, 13.4], [0.0, 2.62, 14.32], [-9.21, 4.75, 14.6], [-9.25, 1.2, 15.76], [-11.04, 6.14, 16.07], [-11.01, 3.53, 17.05], [-0.05, 0.95, 17.99], [-9.2, 5.88, 18.23], [-9.11, 2.25, 19.56], [-10.86, 4.34, 19.81], [-0.52, 6.92, 20.5], [-8.58, 2.98, 33.07], [-10.29, 1.46, 32.75], [-0.17, 3.67, 32.64], [-1.14, 1.56, 31.43], [-10.27, 0.24, 31.22], [-9.31, 2.27, 30.79], [-0.21, 3.57, 29.61], [-10.3, 5.62, 29.22], [-0.16, 0.7, 29.02], [-9.37, 2.1, 27.78], [-10.3, 4.2, 27.49], [-1.08, 2.76, 27.19], [-0.16, 0.6, 25.98], [-10.29, 2.76, 25.76], [-0.18, 4.83, 25.39], [-1.06, 2.6, 24.24], [-10.28, 1.1, 23.8], [-9.39, 3.31, 23.65], [-0.24, 4.71, 22.42], [-10.26, 6.95, 22.42], [-0.03, 2.09, 21.84], [-3.06, 2.98, 33.07], [-4.76, 1.46, 32.75], [-5.69, 3.67, 32.64], [-6.67, 1.56, 31.43], [-4.74, 0.24, 31.22], [-3.79, 2.27, 30.79], [-5.73, 3.57, 29.61], [-4.77, 5.62, 29.22], [-5.69, 0.7, 29.02], [-3.84, 2.1, 27.78], [-4.78, 4.2, 27.49], [-6.61, 2.76, 27.19], [-5.7, 0.62, 25.92], [-4.78, 2.76, 25.71], [-5.76, 4.82, 25.33], [-6.58, 2.63, 24.15], [-4.77, 1.09, 23.71], [-3.92, 3.33, 23.54], [-5.67, 4.74, 21.91], [-4.8, 6.93, 22.26], [-5.65, 1.94, 21.78], [-0.29, 6.52, 33.07], [-2.0, 5.0, 32.75], [-2.93, 0.12, 32.64], [-3.91, 5.1, 31.43], [-1.98, 3.79, 31.22], [-1.02, 5.81, 30.79], [-2.97, 0.02, 29.61], [-2.01, 2.08, 29.22], [-2.93, 4.25, 29.02], [-1.08, 5.64, 27.78], [-2.01, 0.66, 27.49], [-3.84, 6.31, 27.19], [-2.95, 4.13, 25.97], [-2.02, 6.27, 25.71], [-2.99, 1.27, 25.37], [-3.83, 6.13, 24.16], [-2.02, 4.68, 23.88], [-1.11, 6.86, 23.62], [-2.84, 1.18, 22.34], [-2.01, 3.28, 22.22], [-2.84, 5.32, 21.81], [-5.82, 6.52, 33.07], [-7.53, 5.0, 32.75], [-8.45, 0.12, 32.64], [-9.43, 5.1, 31.43], [-7.51, 3.79, 31.22], [-6.55, 5.81, 30.79], [-8.5, 0.02, 29.61], [-7.53, 2.08, 29.22], [-8.45, 4.25, 29.02], [-6.61, 5.64, 27.78], [-7.54, 0.66, 27.49], [-9.37, 6.31, 27.19], [-8.44, 4.16, 25.95], [-7.52, 6.32, 25.76], [-8.49, 1.29, 25.37], [-9.27, 6.13, 24.21], [-7.5, 4.65, 23.49], [-6.67, 6.8, 23.53], [-8.47, 1.2, 22.3], [-7.57, 3.37, 22.18], [-8.81, 5.31, 21.57]], "relaxed_positions_A": [[-7.37, 2.69, 7.25], [-5.53, 4.57, 7.68], [-5.53, 1.26, 8.65], [-7.37, 6.18, 8.84], [-7.37, 3.55, 9.9], [-7.37, 0.92, 10.77], [-5.53, 5.89, 11.02], [-5.53, 2.34, 12.19], [-7.37, 4.47, 12.47], [-7.37, 0.0, 13.4], [-7.37, 2.62, 14.32], [-5.53, 4.75, 14.6], [-5.54, 1.2, 15.71], [-7.4, 6.14, 16.01], [-7.44, 3.51, 16.97], [-7.42, 0.87, 17.86], [-5.52, 5.84, 18.0], [-5.47, 2.3, 19.0], [-7.24, 4.35, 19.69], [-6.97, 7.0, 20.48], [-3.68, 2.69, 7.25], [-1.84, 4.57, 7.68], [-1.84, 1.26, 8.65], [-3.68, 6.18, 8.84], [-3.68, 3.55, 9.9], [-3.68, 0.92, 10.77], [-1.84, 5.89, 11.02], [-1.84, 2.34, 12.19], [-3.68, 4.47, 12.47], [-3.68, 0.0, 13.4], [-3.68, 2.62, 14.32], [-1.84, 4.75, 14.6], [-1.78, 1.2, 15.71], [-3.67, 6.16, 15.97], [-3.62, 3.55, 16.94], [-3.56, 0.93, 17.72], [-1.87, 5.78, 18.14], [-1.92, 2.45, 19.54], [-3.84, 4.41, 19.65], [-3.89, 0.03, 20.16], [-11.05, 2.69, 7.25], [-9.21, 4.57, 7.68], [-9.21, 1.26, 8.65], [-0.0, 6.18, 8.84], [-11.05, 3.55, 9.9], [-11.05, 0.92, 10.77], [-9.21, 5.89, 11.02], [-9.21, 2.34, 12.19], [0.0, 4.47, 12.47], [0.0, 0.0, 13.4], [0.0, 2.62, 14.32], [-9.21, 4.75, 14.6], [-9.24, 1.19, 15.76], [-11.04, 6.14, 16.08], [-11.01, 3.52, 17.04], [-0.02, 0.91, 18.0], [-9.17, 5.85, 18.24], [-9.09, 2.25, 19.53], [-10.88, 4.32, 19.81], [-0.49, 6.92, 20.52], [-8.61, 3.04, 33.13], [-10.32, 1.52, 32.81], [-0.2, 3.73, 32.7], [-1.18, 1.62, 31.48], [-10.3, 0.3, 31.28], [-9.34, 2.33, 30.85], [-0.24, 3.63, 29.66], [-10.33, 5.68, 29.28], [-0.19, 0.76, 29.08], [-9.4, 2.16, 27.84], [-10.33, 4.26, 27.55], [-1.11, 2.82, 27.25], [-0.21, 0.68, 26.01], [-10.34, 2.83, 25.83], [-0.23, 4.89, 25.44], [-1.1, 2.69, 24.27], [-10.33, 1.17, 23.84], [-9.42, 3.36, 23.71], [-0.25, 4.77, 22.44], [-10.28, 7.01, 22.44], [-0.08, 2.13, 21.85], [-3.09, 3.04, 33.13], [-4.79, 1.52, 32.81], [-5.72, 3.73, 32.7], [-6.7, 1.62, 31.48], [-4.77, 0.3, 31.28], [-3.82, 2.33, 30.85], [-5.76, 3.63, 29.66], [-4.8, 5.68, 29.28], [-5.72, 0.76, 29.08], [-3.87, 2.16, 27.84], [-4.81, 4.26, 27.55], [-6.64, 2.82, 27.25], [-5.72, 0.69, 25.95], [-4.82, 2.84, 25.8], [-5.82, 4.9, 25.37], [-6.58, 2.71, 24.2], [-4.83, 1.18, 23.7], [-3.89, 3.39, 23.63], [-5.72, 4.81, 22.03], [-4.88, 7.03, 22.27], [-5.76, 2.08, 21.74], [-0.32, 6.58, 33.13], [-2.03, 5.06, 32.81], [-2.96, 0.18, 32.7], [-3.94, 5.16, 31.48], [-2.01, 3.84, 31.28], [-1.05, 5.87, 30.85], [-3.0, 0.08, 29.66], [-2.04, 2.14, 29.28], [-2.96, 4.3, 29.08], [-1.11, 5.7, 27.84], [-2.04, 0.72, 27.55], [-3.87, 6.37, 27.25], [-2.99, 4.21, 26.02], [-2.05, 6.35, 25.75], [-3.03, 1.33, 25.41], [-3.87, 6.23, 24.2], [-2.04, 4.8, 23.97], [-1.15, 6.93, 23.62], [-2.92, 1.26, 22.35], [-2.0, 3.31, 22.23], [-2.91, 5.33, 21.88], [-5.85, 6.58, 33.13], [-7.56, 5.06, 32.81], [-8.48, 0.18, 32.7], [-9.46, 5.16, 31.48], [-7.54, 3.84, 31.28], [-6.58, 5.87, 30.85], [-8.53, 0.08, 29.66], [-7.56, 2.14, 29.28], [-8.48, 4.3, 29.08], [-6.64, 5.7, 27.84], [-7.57, 0.72, 27.55], [-9.4, 6.37, 27.25], [-8.47, 4.23, 25.99], [-7.56, 6.41, 25.82], [-8.53, 1.37, 25.41], [-9.3, 6.22, 24.24], [-7.55, 4.74, 23.58], [-6.72, 6.9, 23.59], [-8.51, 1.29, 22.32], [-7.62, 3.45, 22.28], [-8.84, 5.34, 21.59]], "largest_force_eV_per_A": 0.069}, "run_times": ["structure search with the learned potential PET-MAD and D3 (144 atoms): 519 s on 16 vCPUs (AMD EPYC).", "r²SCAN+rVV10 relaxation of a slab in our DFT code, 5 runs (60 to 144 atoms): 44 to 434 s each on 16 vCPUs (AMD EPYC, Intel Xeon).", "r²SCAN+rVV10 single point of a slab in our DFT code, 2 runs (144 atoms): 350 to 523 s each on 60 vCPUs (AMD EPYC, Intel Xeon).", "r²SCAN+rVV10 single point of a slab in our DFT code, 3 runs (60 to 84 atoms): 82 to 226 s each on 16 vCPUs (AMD EPYC)."]}